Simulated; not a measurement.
{"formula": "Ca2CoRu3Si4", "space_group": "P-4m2", "property": "Bader charges", "method": {"name": "r²SCAN, with Bader's analysis of the density", "program": "our DFT code", "known_error": "In our tests on over 100 crystals, our DFT code's and VASP's mean charges of an element differed by 0.01 e in the median, and by about 0.3 e at most, in perchlorates, where our DFT code's match a calculation with all the electrons."}, "notes": ["Sites are numbered by element in the order of the structure's list, and are given only where an element's atoms differ by 0.05 e or more.", "A Bader charge is not an oxidation state: in a salt it's usually smaller, and in an alloy it also counts how the atoms share the space.", "Our own script averages the atoms' charges, and gives any maximum of the density on a bond between two like atoms of a non-metal or metalloid to those atoms.", "Electrons between the atoms, as in an electride, count as an atom's unless the density has a maximum there.", "The remaining notes are on the crystal's structure and ground state.", "r²SCAN puts the magnetic metals Cr, Fe and Co too low in energy beside many of their compounds, so one that has been made can seem unstable, most of all where that element is among its competing phases."], "structure": {"cell": {"a": 4.111, "c": 9.71}, "sites": [["Ca", "2g", 0, 0.5, 0.2481], ["Co", "1a", 0, 0, 0], ["Ru", "1b", 0.5, 0.5, 0], ["Ru", "1c", 0.5, 0.5, 0.5], ["Ru", "1d", 0, 0, 0.5], ["Si", "2g", 0, 0.5, 0.617], ["Si", "2g", 0, 0.5, 0.8861]], "relaxed_in": "r²SCAN", "starting_structure": "a calculated one, made by putting other elements into a structure from the Materials Project or the Crystallography Open Database and relaxing it with the learned potential PET-OMat"}, "values": {"mean_charges_e": {"Ca": 1.42, "Co": -0.41, "Ru": -1.14, "Si": 0.25}, "charges_of_unlike_sites_e": {"Ru1": -1.27, "Ru2": -1.09, "Ru3": -1.08, "Si1": 0.38, "Si2": 0.12}, "mean_basin_volumes_Å3": {"Ca": 12.8, "Co": 15.0, "Ru": 20.6, "Si": 15.5}}, "ground_state": {"method": "r²SCAN", "program": "our DFT code", "energy_above_hull_meV_per_atom": 19, "magnetic_order": "none"}, "run_times": {"this_property": ["Our DFT code, r²SCAN single point with Bader charges (10 atoms, 576 k-points): 61 s on 4 vCPUs (AMD EPYC)."]}}